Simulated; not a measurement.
{"formula": "Y2Ni2Se", "space_group": "R-3m", "property": "electric field gradients and quadrupole couplings", "method": {"name": "r²SCAN", "program": "our DFT code", "known_error": "In our tests on 74 crystals, none a known magnet or with a U, 83 quadrupole couplings lay typically 10% from the measured ones, but small ones can be far off, and in four salts with nearly degenerate d orbitals Fe's Mössbauer splittings were mostly 1.6 to 3 times too large."}, "notes": ["The gradients are for atoms at rest. Vzz is the tensor's principal value of largest size. A coupling is the size of eQVzz/h, for the isotope's tabulated quadrupole moment Q (Stone, IAEA, INDC(NDS)-0833, 2021).", "The gradient at Ni is less sure than the known error says. In our repeats of gradients over 0.3 × 10²¹ V/m² that passed our other checks, our DFT code's and VASP's sizes differed by over a quarter at 17 of 48 sites of Ni and 12 of 44 of Ir, against 4% of all others.", "The gradients are those of the magnetic state, whose order, uneven filling of the orbitals or slight distortion can give a site a gradient or an asymmetry that the structure's symmetry forbids. Where it makes a site's atoms differ, the largest is given. An NQR line leaves out the hyperfine field of that order, which would split it."], "caution": "Some of these results are doubtful; see the notes after them.", "structure": {"cell": {"a": 3.935, "c": 22.666}, "sites": [["Y", "6c", 0, 0, 0.4176], ["Ni", "6c", 0, 0, 0.1694], ["Se", "3a", 0, 0, 0]], "relaxed_in": "r²SCAN", "starting_structure": "a calculated one from the Alexandria database"}, "values": {"sites": {"Y": {"Vzz_1e21_V_per_m2": -4.46, "asymmetry": 0.0}, "Ni": {"Vzz_1e21_V_per_m2": -2.76, "asymmetry": 0.0, "Vzz_axis": "along c", "isotope": "61Ni", "quadrupole_coupling_size_MHz": 10.8, "highest_NQR_line_MHz": 5.4}, "Se": {"Vzz_1e21_V_per_m2": 1.09, "asymmetry": 0.0}}}, "ground_state": {"method": "r²SCAN", "program": "our DFT code", "energy_above_hull_meV_per_atom": 0, "magnetic_order": "antiferromagnetic", "kind_of_order_is_decided_in_this_method": false}, "notes_on_the_results": {"notes": ["By Löwdin's projections, Ni's d orbitals hold 8.86 electrons, and dxy + dx²−y² − (dxz + dyz)/2 − dz² is −0.17, with z along the axis of Vzz. These counts move charge from anions to cations, so they compare only between sites with like neighbours, and to about 0.03 electron. A positive imbalance makes Vzz more positive, but uneven p orbitals, which aren't counted, often outweigh it.", "At Y and Se, a coarser mesh of k-points may change the gradient by up to a quarter, or by 0.04 × 10²¹ V/m² where it is small.", "The remaining notes are on the crystal's structure and ground state.", "The magnetic order is undecided, since the lowest states are too close to rank with confidence. DFT often gives a metal weak moments that the real one lacks, so this one's may not be real."]}, "run_times": {"this_property": ["Our DFT code, r²SCAN single point with electric field gradients, 2 runs (10 atoms, spin-polarised): 28 s (1,024 k-points) and 55 s (2,312 k-points) on 16 vCPUs (AMD EPYC).", "Our DFT code, r²SCAN single point (10 atoms, 675 k-points, spin-polarised): 22 s on 16 vCPUs (AMD EPYC).", "Together these used 28 vCPU-minutes."]}}